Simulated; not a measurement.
{"formula": "K3Al2H9", "space_group": "P6_3/mmc", "property": "relaxed structure and formation energy", "method": {"name": "r²SCAN", "program": "dft", "known_error": "On compounds other than oxides and halides in our tests, it missed measured formation enthalpies by 0.06 eV per atom and volumes by 1.6% on average. Its competing phases and elements may have used any of our builds. Put on one zero, their energies agreed within 0.13 meV per atom in nine of ten, but about one magnetic run in fifty ended in another state."}, "notes": ["A learned potential took the relaxation's first steps, and DFT finished it. No distortion of lower symmetry was looked for, except any that an order of spins or orbitals brings, so the crystal may be unstable against one.", "The hull is built from a list of measured and predicted phases of these elements, in the same method. Most of those were relaxed by a learned potential and then loosely by DFT, which in a few left the potential's cell as it was.", "The formation energy leaves out zero-point energy, which matters with so much hydrogen.", "A label such as K1 counts that element's sites, in the structure's order.", "The formation energy is relative to bcc K, fcc Al and H₂ molecules.", "Our list of phases has no other structure of this formula, so none was compared.", "The gap in r²SCAN is typically 20 to 30% too narrow, by our tests."], "structure": {"cell": {"a": 5.676, "c": 14.085}, "sites": [["K", "2b", 0, 0, 0.25], ["K", "4f", "1/3", "2/3", 0.0782], ["Al", "4f", "1/3", "2/3", 0.6586], ["H", "6h", 0.5316, 0.0632, 0.25], ["H", "12k", 0.1844, 0.3688, 0.601]], "relaxed_in": "r²SCAN", "before_relaxation": {"source": "a calculated one from the Alexandria database", "space_group": "P6_3/mmc", "cell": {"a": 5.636, "c": 13.984}, "sites": [["K", "2b", 0, 0, 0.25], ["K", "4f", "1/3", "2/3", 0.0789], ["Al", "4f", "1/3", "2/3", 0.6576], ["H", "6h", 0.5291, 0.0582, 0.25], ["H", "12k", 0.1822, 0.3644, 0.5996]]}}, "values": {"formation_energy_eV_per_atom": -0.303, "energy_above_hull_meV_per_atom": 0, "cohesive_energy_eV_per_atom": 2.5, "band_gap_eV": 3.59, "gap_is_direct": false, "least_direct_gap_eV": 3.88, "density_g_per_cm3": 1.52, "volume_Å3_per_atom": 14.03, "magnetic_order": "none", "dimensions_of_bonding": 3, "is_polar": false, "nearest_neighbours_Å": {"Al–H": 1.67, "K–H": 2.77}, "neighbours": {"K1": "12 H (6 at 2.77 and 6 at 2.85 Å) [distorted KH₁₂ anticuboctahedron]", "K2": "12 H (6 at 2.86, 3 at 2.92 and 3 at 3.11 Å) [distorted KH₁₂ cuboctahedron]", "Al": "6 H (3 at 1.67 and 3 at 1.85 Å) [AlH₆ octahedron, uneven bonds, angles 77 to 98°]", "H1": "2 Al at 1.85 Å (88° apart) and 4 K (2 at 2.85 and 2 at 3.11 Å)", "H2": "1 Al at 1.67 Å and 4 K (1 at 2.77, 2 at 2.86 and 1 at 2.92 Å)"}, "shortest_distances_of_other_pairs_Å": {"Al–Al": 2.57, "K–Al": 3.34, "K–K": 3.95}, "lowest_mixture_of_other_formulas": [{"formula": "K2AlH5", "space_group": "P4/mmm", "share_of_atoms": 0.571, "formation_energy_eV_per_atom": -0.317, "structure_is_by_analogy": true}, {"formula": "KAlH4", "space_group": "Pnma", "share_of_atoms": 0.429, "formation_energy_eV_per_atom": -0.274, "structure_is_from": "the Materials Project"}], "energy_above_that_mixture_meV_per_atom": -5}, "notes_on_the_results": {"notes": ["Through its 6 H, Al shares a face with 1 Al. That count leaves out K.", "No moments survive from a start with parallel spins.", "The band gap is indirect, from M to a point near k = (0, 0, 0.28). The least direct gap lies at a point near k = (0, 0, 0.22). Here k is in the reciprocal axes of the conventional cell."]}, "run_times": {"relaxation_and_ground_state": ["The learned potential PET-MAD, first guess at the structure, which DFT may not use (28 atoms): 15 s on 4 vCPUs (AMD EPYC).", "r²SCAN single point, 2 runs (28 atoms): 23 s (32 k-points, spin-polarised) and 24 s (147 k-points) on 4 vCPUs (Intel Xeon).", "r²SCAN relaxation (28 atoms, 32 k-points, 6 steps): 7 s on 16 vCPUs (Intel Xeon).", "r²SCAN single point with band energies, 2 runs (28 atoms, 32 k-points): 8 s (bands at 20 k-points) and 23 s (bands at 40 k-points) on 16 vCPUs (Intel Xeon).", "Together these used 14 vCPU-minutes."]}}